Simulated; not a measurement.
{"formula": "Mn5S6", "space_group": "P-31c", "property": "relaxed structure and formation energy", "method": {"name": "r²SCAN", "program": "dft", "known_error": "On magnetic metals in our tests, it missed measured formation enthalpies by 0.08 eV per atom and volumes by 2% on average. Its competing phases and elements may have used any of our builds. Put on one zero, their energies agreed within 0.13 meV per atom in nine of ten, but about one magnetic run in fifty ended in another state."}, "notes": ["The hull is built from a list of measured and predicted phases of these elements, in the same method. Most of those were relaxed by a learned potential and then loosely by DFT, which in a few left the potential's cell as it was.", "In our tests the cohesive energies of 22 transition metals missed by 0.4 eV per atom on average, and a compound carries its elements' errors in proportion.", "The states at the Fermi level are averaged over about 0.1 eV.", "A label such as Mn1 counts that element's sites, in the structure's order.", "The formation energy is relative to antiferromagnetic δ-Mn (lower in r²SCAN than its usual form) and orthorhombic S₈.", "Our list of phases has no other structure of this formula, so none was compared.", "Without a U, r²SCAN can turn an insulating sulfide or selenide with moments into a metal, as r²SCAN did GaV₄S₈ in our tests, though most such metals had no gap in HSE06 either.", "r²SCAN can give a metal moments that are too large, or that the real one lacks, and can choose the wrong order.", "r²SCAN's large moments on Mn made several metals' volumes over 5% too large in our tests."], "caution": "Some of these results are doubtful; see the notes after them.", "structure": {"cell": {"a": 6.178, "c": 11.762}, "sites": [["Mn", "2a", 0, 0, 0.25], ["Mn", "2b", 0, 0, 0], ["Mn", "2c", "1/3", "2/3", 0.25], ["Mn", "4f", "1/3", "2/3", 0.5136], ["S", "12i", 0.0133, 0.3362, 0.1215]], "relaxed_in": "r²SCAN", "before_relaxation": {"source": "a guess, made by putting other elements into another crystal's structure, and relaxing or resizing it with learned potentials", "space_group": "P-31c", "cell": {"a": 6.173, "c": 11.725}, "sites": [["Mn", "2a", 0, 0, 0.25], ["Mn", "2b", 0, 0, 0], ["Mn", "2c", "1/3", "2/3", 0.25], ["Mn", "4f", "1/3", "2/3", 0.5206], ["S", "12i", 0.0144, 0.34, 0.1261]]}}, "values": {"formation_energy_eV_per_atom": -0.985, "energy_above_hull_meV_per_atom": 43, "cohesive_energy_eV_per_atom": 4.06, "band_gap_eV": 0.0, "states_at_fermi_level_per_eV_per_atom": 0.29, "unenhanced_sommerfeld_coefficient_mJ_per_K2_per_mol_of_atoms": 0.69, "density_g_per_cm3": 3.99, "volume_Å3_per_atom": 17.67, "magnetic_order": "antiferromagnetic", "kind_of_order_is_decided_in_this_method": false, "net_moment_μB_per_formula_unit": 0.0, "dimensions_of_bonding": 3, "is_polar": false, "nearest_neighbours_Å": {"Mn–S": 2.48}, "neighbours": {"Mn1": "6 S at 2.54 Å and 2 Mn at 2.94 Å [MnS₆ octahedron, angles 88 to 94°]", "Mn2": "6 S at 2.49 Å and 2 Mn at 2.94 Å [MnS₆ octahedron]", "Mn3": "6 S at 2.51 Å [MnS₆ octahedron, angles 88 to 94°]", "Mn4": "6 S (3 at 2.48 and 3 at 2.56 Å) [MnS₆ octahedron, angles 86 to 96°]", "S": "5 Mn at 2.48 to 2.56 Å"}, "lowest_mixture_of_other_formulas": [{"formula": "MnS", "space_group": "F-43m", "share_of_atoms": 0.727, "formation_energy_eV_per_atom": -1.12, "structure_is_from": "the Materials Project"}, {"formula": "MnS2", "space_group": "P-3m1", "share_of_atoms": 0.273, "formation_energy_eV_per_atom": -0.782, "structure_is_by_analogy": true}], "energy_above_that_mixture_meV_per_atom": 43}, "notes_on_the_results": {"notes": ["DFT reaches this structure both by itself and after a learned potential has taken the relaxation's first steps. No distortion of lower symmetry was looked for, except any that an order of spins or orbitals brings, so the crystal may be unstable against one.", "Through their 6 S, Mn1 and Mn3 each share faces with 2 Mn, edges with 3 Mn, and corners with 12 Mn (Mn–S–Mn 129 to 136°). Through its 6 S, Mn2 shares faces with 2 Mn, edges with 6 Mn, and corners with 6 Mn (Mn–S–Mn 135°). Through its 6 S, Mn4 shares a face with 1 Mn, edges with 6 Mn, and corners with 9 Mn (Mn–S–Mn 129 to 136°).", "The MnS in the mixture lies 45 meV per atom below its usual form, which is in space group Fm-3m (COD 9008675).", "The relaxed crystal is itself among the listed phases, one built by analogy with a form of Cr₅S₆.", "The magnetic order is undecided, since the lowest states are too close to rank with confidence.", "The magnetic order is in doubt, since the runs that ranked the orders may have filled the orbitals differently.", "In its magnetic order, a distortion strains the crystal by up to 1.9% and shifts atoms by up to 0.07 Å, which is averaged out in the structure that is given. Before that averaging, Mn2 has 6 S (2 at 2.42, 2 at 2.48 and 2 at 2.57 Å); Mn4 has 6 S at 2.43 to 2.63 Å; Mn1 has 6 S (2 at 2.52, 2 at 2.53 and 2 at 2.57 Å)."]}, "run_times": {"relaxation_and_ground_state": ["The learned potential PET-OMat, first guess at the structure, which DFT may not use (22 atoms): 11 s on 4 vCPUs (AMD EPYC).", "r²SCAN single point, 2 runs (22 atoms, 32 k-points, spin-polarised): 27 s each on 4 vCPUs (Intel Xeon).", "r²SCAN single point, 89 runs (spin-polarised): from 7 s (22 atoms, 150 k-points, light settings) to 1.8 min (44 atoms, 96 k-points, light settings) on 16 vCPUs, summing to 34 min.", "r²SCAN relaxation, 7 runs (spin-polarised): from 9 s (22 atoms, 48 k-points, 4 steps) to 2.0 min (44 atoms, 54 k-points, 7 steps) on 16 vCPUs, summing to 4.7 min.", "r²SCAN single point with band energies (44 atoms, 160 k-points, bands at 120 k-points, spin-polarised): 6.0 min on 16 vCPUs (Intel Xeon).", "Together these used 12 vCPU-hours."]}}